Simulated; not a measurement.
{"formula": "Ba2AuP3", "space_group": "Fmmm", "property": "Mössbauer parameters", "of": {"nucleus": "197Au"}, "method": {"name": "r²SCAN+rVV10", "program": "dft", "known_error": "Those of linear gold(I) were 11 to 38% too small, and those of square-planar gold(III) up to 1.9 mm/s off, most of all where the measured one is near zero. These runs use the DFT code's usual PAW data, as the ground state did."}, "notes": ["The hyperfine field rests on the calculated magnetic order, leaves out its orbital and dipolar parts, which can be as large, and isn't given as a value. It has hardly been tested at this nucleus, and may be several times off.", "Spin–orbit coupling is left out, which can move the gradients at and beside Au. In our tests it moved some heavy elements' by next to nothing, and Bi's in Bi₂Se₃ by over half.", "The gradients are those of the magnetic state, whose order, uneven filling of the orbitals or slight distortion can give a site a gradient or an asymmetry that the structure's symmetry forbids.", "The line was fitted to shifts from −1.47 to +2.45 mm/s, so one outside that range may be further off."], "caution": "The crystal's structure or ground state is in some doubt; see the notes after the results.", "structure": {"cell": {"a": 8.813, "b": 9.539, "c": 15.068}, "sites": [["Ba", "8f", 0.25, 0.25, 0.25], ["Ba", "8g", 0.2135, 0, 0], ["Au", "8i", 0, 0, 0.337], ["P", "8i", 0, 0, 0.1809], ["P", "16m", 0, 0.207, 0.4293]], "relaxed_in": "r²SCAN+rVV10", "starting_structure": "a calculated one from the Alexandria database"}, "values": {"sites": {"Au": {"isomer_shift_mm_per_s": null, "quadrupole_splitting_mm_per_s": -4.7, "Vzz_1e21_V_per_m2": -40.3, "asymmetry": 0.8, "Vzz_axis": "along c (towards a neighbouring P)", "contact_hyperfine_field_T": null}}}, "ground_state": {"method": "r²SCAN+rVV10", "program": "dft", "energy_above_hull_meV_per_atom": 121, "magnetic_order": "antiferromagnetic", "kind_of_order_is_decided_in_this_method": false}, "notes_on_the_results": {"notes": ["The parameters are for atoms at rest. Velocities are for the γ ray of 77.3 keV. The splitting has the sign of eQVzz, for the ground level's tabulated quadrupole moment Q of +547 mb (Stone, IAEA, INDC(NDS)-0833, 2021).", "At Au the isomer shift comes out as +4.00 mm/s.", "At Au the calculation gives a contact hyperfine field of size 4.0 T.", "By Löwdin's projections in the DFT code, Au's d orbitals hold 9.54 electrons, and dxy + dx²−y² − (dxz + dyz)/2 − dz² is +0.08, with z along the axis of Vzz. These counts move charge from anions to cations, so they compare only between sites with like neighbours, and to about 0.03 electron. A positive imbalance makes Vzz more positive, but uneven p orbitals, which aren't counted, often outweigh it.", "The isomer shift is against a source in Pt, from the density at the nucleus by a straight line that is fitted to the measured shifts of 12 sites. It misses those by nearly a fifth of their range, so the shift isn't given as a value.", "The remaining notes are on the crystal's structure and ground state.", "Another structure of this formula, one built by analogy with a form of Ba₂PdP₃, in space group P2_1/c, lies 121 meV per atom below the crystal.", "The magnetic order is undecided, since the lowest states are too close to rank with confidence. Only some starts reach its moments, and DFT often gives such a metal moments that the real one lacks, so this one's may not be real."]}, "run_times": {"this_property": ["r²SCAN+rVV10 single point with electric field gradients (24 atoms, 300 k-points, spin-polarised): 5.6 min on 16 vCPUs (Intel Xeon).", "r²SCAN+rVV10 single point with electric field gradients on a coarser k-mesh as a check (24 atoms, 160 k-points, spin-polarised): 52 s on 16 vCPUs (Intel Xeon).", "r²SCAN+rVV10 single point (24 atoms, 144 k-points, spin-polarised): 3.2 min on 16 vCPUs (Intel Xeon).", "Together these used 2.6 vCPU-hours."]}}